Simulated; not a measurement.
{"formula": "CaIrZnGa", "space_group": "Cmc2_1", "property": "Bader charges", "method": {"name": "r²SCAN, with Bader's analysis of the density", "program": "our DFT code", "known_error": "In our tests on over 100 crystals, our DFT code's and VASP's mean charges of an element differed by 0.01 e in the median, and by about 0.3 e at most, in perchlorates, where our DFT code's match a calculation with all the electrons."}, "notes": ["A Bader charge is not an oxidation state: in a salt it's usually smaller, and in an alloy it also counts how the atoms share the space.", "Our own script averages the atoms' charges, and gives any maximum of the density on a bond between two like atoms of a non-metal or metalloid to those atoms.", "Electrons between the atoms, as in an electride, count as an atom's unless the density has a maximum there.", "The values leave out spin–orbit coupling."], "structure": {"cell": {"a": 4.079, "b": 10.475, "c": 7.154}, "sites": [["Ca", "4a", 0, 0.0627, 0], ["Ir", "4a", 0, 0.216, 0.4932], ["Zn", "4a", 0, 0.3485, 0.1912], ["Ga", "4a", 0, 0.3394, 0.8024]], "relaxed_in": "r²SCAN", "starting_structure": "a calculated one from the Open Quantum Materials Database"}, "values": {"mean_charges_e": {"Ca": 1.39, "Ir": -1.54, "Zn": 0.05, "Ga": 0.1}, "mean_basin_volumes_Å3": {"Ca": 13.8, "Ir": 26.1, "Zn": 17.6, "Ga": 18.9}}, "ground_state": {"method": "r²SCAN", "program": "our DFT code", "energy_above_hull_meV_per_atom": 44, "magnetic_order": "none"}, "run_times": {"this_property": ["Our DFT code, r²SCAN single point with Bader charges (8 atoms, 576 k-points): 55 s on 4 vCPUs (AMD EPYC)."]}}